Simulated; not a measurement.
{"formula": "CaPdF6", "space_group": "R-3", "property": "Seebeck coefficient against doping and temperature", "of": {"carriers": "electrons"}, "method": {"name": "Boltzmann equation at a constant relaxation time, on HSE06's bands with spin–orbit coupling, as our own script fitted them to its levels and r²SCAN's", "program": "The DFT code and BoltzTraP2 26.3.1"}, "notes": ["BoltzTraP2 interpolated the bands from 60 k-points that symmetry leaves distinct, and misses further points near the edges by about 1 meV.", "Each mass is that of one parabolic band with as many electrons and the same conductivity or Seebeck coefficient.", "The values without an axis are for grains of all orientations side by side.", "While one sign of carrier conducts, the coefficient depends on how the relaxation time changes with energy, and not on its length. The second set of values has scattering in proportion to the density of states, which in doped crystals missed measurements by more, nearly always falling short, and sometimes had the wrong sign.", "Doping only moves the Fermi level in the static crystal's bands, which is crude at 10²¹ per cm³. Phonon drag and polarons are left out, and whether the crystal can be so doped or so heated isn't calculated.", "The remaining notes are on the crystal's structure and ground state.", "In our tests on compounds of Rh, Ir, Pd, Pt or Au with oxygen or a halogen, the gap in r²SCAN was typically 30 to 50% narrower than HSE06's, which may itself be too wide."], "caution": "Some of these results are doubtful; see the notes after them.", "structure": {"cell": {"a": 5.184, "c": 14.659}, "sites": [["Ca", "3a", 0, 0, 0], ["Pd", "3b", 0, 0, 0.5], ["F", "18f", 0.0373, 0.3653, 0.2432]], "relaxed_in": "r²SCAN", "starting_structure": "a measured one from the Crystallography Open Database"}, "values": {"net_doping_per_cm3": [1e+18, 1e+19, 1e+20, 1e+21], "seebeck_coefficient_microvolt_per_K": {"300 K": [-812, -614, -416, -222], "600 K": [-868, -670, -472, -273], "900 K": [-885, -687, -488, -288]}, "seebeck_coefficient_with_scattering_by_density_of_states_microvolt_per_K": {"300 K": [-743, -545, -347, -160], "600 K": [-831, -633, -435, -238], "900 K": [-864, -666, -467, -268]}, "seebeck_coefficient_by_axis_microvolt_per_K": {"a": {"300 K": [-808, -609, -411, -218], "600 K": [-866, -667, -469, -270], "900 K": [-883, -685, -486, -287]}, "c": {"300 K": [-821, -622, -425, -231], "600 K": [-874, -675, -477, -278], "900 K": [-888, -690, -491, -291]}}, "conductivity_over_relaxation_time_1e18_per_ohm_m_s": {"300 K": [0.0042, 0.042, 0.42, 3.9], "600 K": [0.0024, 0.024, 0.24, 2.3], "900 K": [0.0017, 0.017, 0.17, 1.6]}, "conductivity_over_relaxation_time_by_axis_1e18_per_ohm_m_s": {"a": {"300 K": [0.0042, 0.042, 0.42, 3.9], "600 K": [0.0024, 0.024, 0.24, 2.2], "900 K": [0.0016, 0.016, 0.16, 1.6]}, "c": {"300 K": [0.0042, 0.042, 0.42, 3.9], "600 K": [0.0026, 0.026, 0.25, 2.5], "900 K": [0.0018, 0.018, 0.18, 1.7]}}, "fermi_level_above_the_conduction_band_bottom_eV": {"300 K": [-0.19, -0.13, -0.07, 0.0], "600 K": [-0.44, -0.32, -0.2, -0.08], "900 K": [-0.7, -0.52, -0.34, -0.16]}, "conductivity_mass_in_electron_masses": {"300 K": [6.7, 6.7, 6.7, 7.3], "600 K": [12, 12, 12, 12], "900 K": [17, 17, 17, 17]}, "seebeck_mass_in_electron_masses": {"300 K": [12, 12, 12, 12], "600 K": [9.1, 9.1, 9.1, 8.8], "900 K": [6.9, 6.9, 6.9, 6.7]}, "highest_power_factor_over_relaxation_time_1e10_W_per_m_K2_s": {"300 K": 19, "600 K": 17, "900 K": 13}, "doping_at_that_power_factor_per_cm3": {"300 K": 1e+21, "600 K": 1e+21, "900 K": 1e+21}, "seebeck_coefficient_at_that_power_factor_microvolt_per_K": {"300 K": -222, "600 K": -273, "900 K": -288}, "gap_of_these_bands_eV": 4.49}, "ground_state": {"method": "r²SCAN", "program": "dft", "energy_above_hull_meV_per_atom": 0, "magnetic_order": "none"}, "notes_on_the_results": {"notes": ["The electrons are so heavy that they may hop rather than move in bands, which the calculation assumes.", "The bands are r²SCAN's, corrected by a fit to HSE06's own levels at 48 k-points. Near the edges the fit misses a point that is left out of it by about 2 meV, on average.", "The bands have a gap of 4.49 eV, against a gap of 2.68 eV in r²SCAN with spin–orbit coupling.", "Within 0.3 eV of their bottom, the conduction bands have minima at the zone-boundary point k = (0, 0.5, 1) (3 valleys), at Γ (one valley, 0.06 eV higher) and at the zone-boundary point k = (0, 0.5, 1) (3 valleys, 0.09 eV higher). Here k is in the reciprocal axes of the conventional cell. Valleys with a barrier of under 15 meV between them count as one.", "The highest power factor is sought among the dopings of 10¹⁷ to 10²¹ per cm³ that give the coefficient the carriers' own sign, and leave the Fermi level within 0.5 eV of the gap. At 300, 600 and 900 K it is still rising at one of those limits."], "on_the_method": {"known_error": "In our only tests with gaps over 1 eV in r²SCAN, on three oxides and TiCoSb, whose gaps reach 2.2 eV, it fell short of all 14 measured coefficients, typically by a third."}}, "run_times": {"this_property": ["r²SCAN+SOC single point with band energies, 3 runs (8 atoms, 98 k-points): from 8 s (bands at 14 k-points) to 10 s (bands at 60 k-points) on 16 vCPUs (AMD EPYC), summing to 27 s.", "Gaussian-process model of a hybrid's correction to the bands, 3 runs: 1 s each on 4 vCPUs (Intel Xeon), summing to 3 s.", "HSE06+SOC single point with band energies, 2 runs (8 atoms, 4×4×4 k-mesh, light settings): 58 s (bands at 15 k-points) and 98 s (bands at 19 k-points) on 16 vCPUs (AMD EPYC).", "BoltzTraP2, band interpolation and Boltzmann transport (8 atoms, 5 bands, 60 irreducible k-points): 7 s on 4 vCPUs (Intel Xeon).", "BoltzTraP2, band interpolation and search for valleys (8 atoms, 5 bands, 60 irreducible k-points): 3 s on 4 vCPUs (Intel Xeon).", "Together these used 50 vCPU-minutes."]}}